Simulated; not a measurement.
{"formula": "Sr3Pm2PuN6", "space_group": "C2/m", "property": "magnetic ground state among collinear orders", "method": {"name": "r²SCAN", "program": "our DFT code", "known_error": "On compounds of Ce, Yb and the actinides in our tests, it told rightly whether a magnet has a net moment or is an antiferromagnet in 29 of 41, and gave moments to 30 of 43 that have no magnetic order."}, "notes": ["The moments are spins alone, and a site's is that within a sphere whose radius is about 0.4 of its atom's shortest bond.", "A label such as N1 counts that element's sites, in the structure's order.", "The values with spin–orbit coupling rest on a further run, with no atom moved and the spins started along c. All the others leave it out. That run, and the one without it on the same k-points, are VASP's in r²SCAN, since our DFT code can't add it with our PAW files that hold 4f electrons in the core. VASP's hold them there too. A small change in an actinide's spin doesn't show that the coupling matters little.", "Pm is calculated as trivalent, with its 4f electrons held in the core, so their moment and levels are left out. Its PAW file is pslibrary's, regenerated with an added f projector that was set by agreement with VASP.", "A partly filled 5f shell has several states in r²SCAN, and a calculation can end in one that is up to 0.1 eV per atom above the lowest, with another gap and another ranking of the magnetic orders.", "The moments on plutonium are the spins alone, without the orbital moment, which opposes the spin and is usually as large or larger. The real moments on plutonium, and their order, may be quite different, or they may vanish.", "r²SCAN puts the filled 5f levels of plutonium too high and the empty ones too low, so the real gap may be much wider than r²SCAN's.", "The ground state's values with spin–orbit coupling are our DFT code's without it, plus the changes that VASP finds in r²SCAN, since our DFT code can't add it with our PAW files that hold 4f electrons in the core."], "caution": "Some of these results are doubtful; see the notes after them.", "structure": {"cell": {"a": 6.264, "b": 10.746, "c": 6.362, "beta": 109.14}, "sites": [["Sr", "2a", 0, 0, 0], ["Sr", "4g", 0, 0.3364, 0], ["Pm", "4h", 0, 0.1639, 0.5], ["Pu", "2d", 0, 0.5, 0.5], ["N", "4i", 0.2594, 0, 0.716], ["N", "8j", 0.2154, 0.3535, 0.7046]], "relaxed_in": "r²SCAN", "starting_structure": "a calculated one from the Alexandria database"}, "values": {"magnetic_order_without_4f_moments": "ferromagnetic", "kind_of_order_is_decided_in_this_method": false, "net_moment_without_4f_moments_μB_per_formula_unit": 2.0, "magnetisation_without_4f_moments_T": 0.12, "site_moments_without_4f_moments_μB": {"Pu": 2.46, "N1": -0.09, "N2": -0.15}, "with_spin_orbit": {"sizes_of_spin_moments_without_4f_moments_μB": {"Pu": 2.28, "N": 0.11}, "net_spin_moment_without_4f_moments_μB_per_formula_unit": 1.89}, "without_it_on_the_same_k_points": {"sizes_of_spin_moments_without_4f_moments_μB": {"Pu": 2.48, "N": 0.13}, "net_spin_moment_without_4f_moments_μB_per_formula_unit": 2.0}, "list_of_orders": [{"order": "parallel spins", "energy_meV_per_magnetic_atom": 0}, {"order": "spins opposed in none of the Pu–Pu pairs at 6.22 Å and all at 6.36 Å", "energy_meV_per_magnetic_atom": 0.4}, {"order": "spins opposed in half of the Pu–Pu pairs at 6.22 Å and none at 6.36 Å", "energy_meV_per_magnetic_atom": 3.9}, {"order": "spins opposed in half of the Pu–Pu pairs at 6.22 Å and half at 6.36 Å", "energy_meV_per_magnetic_atom": 4.2}, {"order": "spins opposed in all of the Pu–Pu pairs at 6.22 Å and none at 6.36 Å", "energy_meV_per_magnetic_atom": 12.3}]}, "ground_state": {"method": "r²SCAN", "program": "our DFT code", "energy_above_hull_meV_per_atom": 3}, "notes_on_the_results": {"notes": ["By their coarse meshes of k-points, the list's energies can be several meV off.", "The magnetic order is undecided, since the lowest states are too close to rank with confidence. One of them has opposed spins and no net moment, and the values are for another.", "This is the lowest state found from eight collinear starts. The list's distances and energies, per Pu, are from rougher runs with fewer k-points, on the structure relaxed from parallel spins. With the full k-points, and relaxed only where that promised a gain, the best other state lies 0.7 meV per Pu higher. The gap depends on the order: in r²SCAN and on the same k-points, another state, with opposed spins and no net moment, has a gap that is 0.21 eV wider. The list leaves out further states, from +4.5 up.", "The ground state's band edges weren't searched for again with spin–orbit coupling, so its gap with that may be too wide."]}}